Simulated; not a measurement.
{"formula": "Ca8Ag2Si", "space_group": "Cm", "property": "electric field gradients and quadrupole couplings", "method": {"name": "r²SCAN", "program": "dft", "known_error": "These runs use the DFT code's usual PAW data, as the ground state did."}, "notes": ["The gradients are for atoms at rest. Vzz is the tensor's principal value of largest size. A coupling is the size of eQVzz/h, for the isotope's tabulated quadrupole moment Q (Stone, IAEA, INDC(NDS)-0833, 2021). A site's number counts its element's sites in the structure's order.", "The gradients are those of the magnetic state, whose order, uneven filling of the orbitals or slight distortion can give a site a gradient or an asymmetry that the structure's symmetry forbids. Where it makes a site's atoms differ, the largest is given. An NQR line leaves out the hyperfine field of that order, which would split it."], "caution": "Some of these results are doubtful; see the notes after them.", "structure": {"cell": {"a": 8.853, "b": 13.621, "c": 6.659, "beta": 112.43}, "sites": [["Ca", "2a", 0, 0, 0], ["Ca", "2a", 0.3043, 0, 0.6296], ["Ca", "4b", 0.1347, 0.3028, 0.788], ["Ca", "4b", 0.3637, 0.3738, 0.3961], ["Ca", "4b", 0.4339, 0.1318, 0.1737], ["Ag", "4b", 0.1751, 0.1876, 0.3532], ["Si", "2a", 0.6465, 0, 0.0173]], "relaxed_in": "r²SCAN", "starting_structure": "a calculated one from the Alexandria database"}, "values": {"sites": {"Ca1": {"Vzz_1e21_V_per_m2": -1.29, "asymmetry": 0.52, "Vzz_axis": "along a (towards a neighbouring Si)", "isotope": "43Ca", "quadrupole_coupling_size_MHz": 1.28, "highest_NQR_line_MHz": 0.266}, "Ca2": {"Vzz_1e21_V_per_m2": -2.69, "asymmetry": 0.59, "Vzz_axis": "towards a neighbouring Si", "isotope": "43Ca", "quadrupole_coupling_size_MHz": 2.65, "highest_NQR_line_MHz": 0.547}, "Ca3": {"Vzz_1e21_V_per_m2": -3.15, "asymmetry": 0.16, "Vzz_axis": "at 18° to its shortest bond (to Si)", "isotope": "43Ca", "quadrupole_coupling_size_MHz": 3.11, "highest_NQR_line_MHz": 0.665}, "Ca4": {"Vzz_1e21_V_per_m2": -1.66, "asymmetry": 0.75, "Vzz_axis": "towards a neighbouring Si", "isotope": "43Ca", "quadrupole_coupling_size_MHz": 1.64, "highest_NQR_line_MHz": 0.331}, "Ca5": {"Vzz_1e21_V_per_m2": -3.37, "asymmetry": 0.82, "Vzz_axis": "towards a neighbouring Si", "isotope": "43Ca", "quadrupole_coupling_size_MHz": 3.32, "highest_NQR_line_MHz": 0.66}, "Ag": {"Vzz_1e21_V_per_m2": -7.14, "asymmetry": 0.99}, "Si": {"Vzz_1e21_V_per_m2": 1.54, "asymmetry": 0.03}}}, "ground_state": {"method": "r²SCAN", "program": "dft", "energy_above_hull_meV_per_atom": 100, "magnetic_order": "ferromagnetic"}, "notes_on_the_results": {"notes": ["At Ag and Si, a coarser mesh of k-points may change the gradient by up to a quarter, or by 0.04 × 10²¹ V/m² where it is small.", "Where the asymmetry is near 1, Vzz's sign and axis say little.", "The remaining notes are on the crystal's structure and ground state.", "DFT often gives a metal weak moments that the real one lacks, so this one's may not be real."]}, "run_times": {"this_property": ["r²SCAN single point with electric field gradients (11 atoms, 528 k-points, spin-polarised): 6.3 min on 16 vCPUs (Intel Xeon).", "r²SCAN single point with electric field gradients on a coarser k-mesh as a check (11 atoms, 240 k-points, spin-polarised): 4.3 min on 16 vCPUs (Intel Xeon).", "Together these used 2.8 vCPU-hours."]}}